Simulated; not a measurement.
{"formula": "InV2O6", "space_group": "C2", "property": "magnetic ordering temperature, exchange couplings and magnons", "method": {"name": "r²SCAN+U (U = 1 eV on V) fit to collinear orders' energies, with a classical Monte Carlo", "program": "The DFT code and UppASD 6.0.2", "known_error": "On oxides and fluorides with a U it was mostly too low, and came within a quarter of the measured ordering temperature for 7 of 9 in our first test but only 1 of 11 in a second, where it gave 0.1 to 2 times the measured one, and it was far too high for a ferromagnetic iodide."}, "notes": ["The couplings are from the energies of collinear orders, with the relaxed crystal held. 26 runs were made, in cells of up to 36 atoms. The k-meshes have 60 to 120 points.", "The Curie–Weiss temperature is much rougher than an ordering temperature, and can have the wrong sign where couplings compete.", "A coupling's neighbours are the number of such pairs that an atom of its first site has, on average.", "With the same couplings, quantum spins S would have mean-field and Curie–Weiss temperatures (S + 1)/S times as large as these classical ones.", "With a U the couplings and magnons may still be too strong. Classical spins order too low, which can hide that in the temperature.", "An element's sites are numbered as they come in the structure.", "The remaining notes are on the crystal's structure and ground state.", "r²SCAN+U can choose the wrong magnetic order, or give one to a crystal that really has none.", "A U can give moments to a compound with one d electron that really has none, as it does the metal SrVO₃, and VO₂, whose ions really pair.", "With a U, an order of the d orbitals can distort a crystal far more than it really does."], "values": {"curie_temperature_K": 19, "mean_field_temperature_K": 24, "curie_weiss_temperature_K": 24, "model_keeps_the_order": true, "magnon_bandwidth_meV": 17, "spin_wave_stiffness_meV_Å2": 59, "exchange_stiffness_pJ_per_m": 0.24, "mean_spins_with_what_they_induce_μB": {"V2": 1.0}, "chief_couplings": [{"pair": "V2–V2", "distance_Å": 4.61, "neighbours": 2, "J_meV": 0.46}, {"pair": "V2–V2", "distance_Å": 4.89, "neighbours": 2, "J_meV": 0.77}, {"pair": "V2–V2", "distance_Å": 4.95, "neighbours": 4, "J_meV": 0.66}, {"pair": "V2–V2", "distance_Å": 6.63, "neighbours": 2, "J_meV": 0.06}, {"pair": "V2–V2", "distance_Å": 6.72, "neighbours": 4, "J_meV": 0.03}, {"pair": "V2–V2", "distance_Å": 6.81, "neighbours": 4, "J_meV": 0.13}, {"pair": "V2–V2", "distance_Å": 6.81, "neighbours": 2, "J_meV": 0.07}, {"pair": "V2–V2", "distance_Å": 8.51, "neighbours": 4, "J_meV": 0.04}, {"pair": "V2–V2", "distance_Å": 8.61, "neighbours": 2, "J_meV": 0.05}, {"pair": "V2–V2", "distance_Å": 9.22, "neighbours": 2, "J_meV": 0.01}]}, "structure": {"cell": {"a": 4.894, "b": 8.614, "c": 4.609, "beta": 91.53}, "sites": [["In", "2a", 0, 0, 0], ["V", "2b", 0, 0.3445, 0.5], ["V", "2b", 0, 0.6643, 0.5], ["O", "4c", 0.1394, 0.4908, 0.2685], ["O", "4c", 0.1798, 0.1744, 0.2826], ["O", "4c", 0.1848, 0.8215, 0.2751]], "relaxed_in": "r²SCAN+U (U = 1 eV on V)", "starting_structure": "a calculated one from the Alexandria database"}, "ground_state": {"method": "r²SCAN+U", "program": "dft", "energy_above_hull_meV_per_atom": 57, "magnetic_order": "ferromagnetic"}, "notes_on_the_results": {"notes": ["They are fitted to E = −Σ J e·e over pairs of unit vectors, so a positive J favours parallel spins. There are 10 couplings, out to 9.2 Å, which take in those of longer bonds. The fit misses the energies by 0.01 meV per spin, where those energies span 4.3 meV per spin.", "All of one atom's couplings add up to: V2 +6.29 meV.", "In the model this order is stable against every small turn, so no spiral, canting or other order lies lower.", "The magnons are from linear spin-wave theory without anisotropy. Their stiffness is the geometric mean of three principal values that run from 40 to 72 meV Å².", "The remaining notes are on the crystal's structure and ground state.", "The crystal's relaxation began in space group P-31m with 9 atoms in the primitive cell, and didn't keep that symmetry."]}, "run_times": {"this_property": ["r²SCAN+U single point, 26 runs (spin-polarised): from 13 s (18 atoms, 108 k-points) to 1.9 min (36 atoms, 60 k-points) on 16 vCPUs (AMD EPYC), summing to 20 min.", "UppASD, classical Heisenberg Monte Carlo temperature scan with the model's ground state and spin waves (1 spin and 14 couplings per cell, supercells of some thousands of spins): 19 s on 16 vCPUs (AMD EPYC).", "Together these used 5.4 vCPU-hours."]}}